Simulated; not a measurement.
{"formula": "CaS", "space_group": "Fm-3m", "property": "self-trapping of a carrier as a small polaron", "of": {"carrier": "electron"}, "method": {"name": "r²SCAN supercell at one k-point, searched from several distortions in PBEsol, with the carrier's self-interaction avoided by taking its energy from an orbital of the distorted, neutral cell and its forces from a run with a twentieth of it", "program": "VASP 6.6.1, with our DFT code for the permittivities", "known_error": "In 34 cases in oxides and halides, of which only three were free holes, it agreed with measurement on whether a carrier traps itself."}, "notes": ["A starting distortion around a single atom was calculated for Ca, and for no other element.", "The remaining notes are on the crystal's structure and ground state.", "The gap in r²SCAN is typically 20 to 30% too narrow, by our tests."], "structure": {"cell": {"a": 5.696}, "sites": [["Ca", "4a", 0, 0, 0], ["S", "4b", 0.5, 0.5, 0.5]], "relaxed_in": "r²SCAN", "starting_structure": "a measured one from the Crystallography Open Database"}, "values": {"trapping_energy_eV": 0.0}, "ground_state": {"method": "r²SCAN", "program": "our DFT code", "energy_above_hull_meV_per_atom": 0, "magnetic_order": "none"}, "notes_on_the_results": {"notes": ["The supercell has 54 atoms, and its images lie 12.1 Å apart. In that cell, at one mean-value k-point, away from Γ, VASP relaxed two starting distortions with PBEsol, in which none bound the electron, and then the likeliest of them with r²SCAN. In r²SCAN, at that k-point, the undistorted cell's lowest empty orbital is 92% on Ca and 8% on S, counting only what lies within spheres about the atoms, which would miss much of it if it is s-like.", "No self-trapped electron was found. From the likeliest starting structure it spread too far to count as localised in both functionals, even when the forces that it exerts on the atoms were artificially increased. So the trapping energy is given as 0. A large polaron, wider than the cell, isn't ruled out."]}, "run_times": {"this_property": ["Our DFT code, r²SCAN single point (2 atoms, 6×6×6 k-mesh): 4 s on 4 vCPUs (AMD EPYC).", "Our DFT code, r²SCAN DFPT Γ-point phonons, permittivity and Born charges with their ground state (2 atoms, 6×6×6 k-mesh, further k-points of its own for the field's response): 8 s on 4 vCPUs (AMD EPYC)."]}}